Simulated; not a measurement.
{"material": "amorphous Co₆₃B₂₇W₁₀", "nominal_atomic_percent": {"B": 27.0, "Co": 63.0, "W": 10.0}, "how_its_cells_were_made": "The learned potential PET-OMat-S 1.0 cooled 4 melts of about 100 atoms (starting temperature 3300 to 3900 K) at 92 to 110 K/ps, with its pressure corrected to DFT's, to 45% of their starting temperature, and then to 300 K in a few ps. VASP, in r²SCAN at one k-point, with collinear spin from a ferromagnetic start, then relaxed each glass's atoms and volume at 0 K. So fast a quench leaves more disorder than a real glass has, and the composition may really crystallise or unmix.", "cell": "Number 2 of 3. One cell's values scatter about the glass's.", "atoms_in_the_cell": {"B": 27, "Co": 63, "W": 10}, "structure": {"method": "A learned potential's quench, relaxed in r²SCAN by VASP.", "cubic_cell_side_angstrom": 9.923, "positions_angstrom": {"B": [[5.47, 8.47, 0.95], [3.04, 5.03, 5.29], [1.43, 2.34, 7.3], [7.11, 9.65, 4.27], [9.9, 0.17, 5.49], [3.07, 1.53, 7.76], [6.65, 8.16, 7.27], [4.57, 2.52, 0.96], [8.32, 7.46, 6.78], [7.77, 0.32, 2.67], [5.12, 1.8, 5.5], [9.48, 6.11, 6.17], [4.78, 7.51, 3.65], [9.29, 7.51, 9.8], [2.59, 6.91, 1.64], [4.01, 9.53, 0.37], [7.25, 6.42, 2.25], [8.55, 3.35, 0.24], [9.45, 9.78, 7.48], [1.78, 2.23, 2.95], [2.67, 6.94, 8.25], [0.82, 0.41, 0.83], [1.55, 4.19, 0.22], [8.96, 3.01, 5.37], [1.63, 8.21, 7.42], [7.6, 3.16, 4.03], [8.06, 2.79, 8.29]], "Co": [[7.36, 7.5, 0.58], [6.97, 0.92, 8.09], [4.39, 1.31, 9.39], [3.18, 5.4, 0.31], [9.32, 1.79, 6.95], [8.18, 8.73, 8.54], [9.1, 9.15, 1.2], [2.91, 3.19, 6.16], [4.66, 9.7, 4.21], [2.88, 3.31, 8.77], [4.59, 7.56, 7.4], [2.93, 3.35, 1.63], [6.03, 8.15, 5.24], [7.95, 4.72, 5.27], [7.73, 6.35, 8.49], [3.22, 9.38, 8.26], [6.27, 1.71, 3.96], [1.39, 0.29, 6.97], [8.02, 9.39, 6.08], [3.85, 8.52, 2.24], [6.54, 8.4, 2.75], [9.46, 5.25, 0.04], [7.06, 0.06, 0.65], [7.95, 2.28, 2.02], [1.9, 6.34, 6.36], [6.5, 4.18, 7.96], [8.56, 1.29, 4.43], [9.77, 3.29, 3.5], [6.41, 6.14, 6.49], [8.78, 4.61, 7.52], [1.5, 5.15, 8.32], [1.32, 6.89, 0.08], [5.68, 8.98, 8.94], [6.15, 5.98, 3.86], [0.27, 5.6, 4.33], [3.78, 2.2, 3.81], [0.23, 1.0, 2.62], [1.06, 1.91, 5.05], [5.32, 6.46, 1.53], [0.06, 6.96, 7.93], [3.4, 0.93, 5.9], [0.31, 3.21, 8.73], [1.8, 1.28, 9.31], [3.73, 7.64, 9.87], [7.16, 4.91, 0.56], [1.48, 8.68, 1.76], [2.73, 0.91, 1.63], [4.92, 2.46, 7.42], [2.03, 3.9, 4.01], [5.56, 6.33, 9.12], [7.09, 2.46, 6.2], [0.49, 2.82, 1.19], [5.35, 9.88, 6.7], [4.22, 6.57, 5.29], [3.02, 8.54, 5.94], [0.69, 9.06, 9.1], [6.62, 2.47, 9.84], [0.41, 8.13, 5.71], [9.28, 9.02, 3.65], [0.62, 4.05, 6.17], [4.95, 4.11, 9.78], [8.2, 4.79, 2.81], [1.25, 5.14, 2.02]], "W": [[2.07, 7.17, 3.89], [3.74, 5.35, 3.0], [5.32, 0.79, 1.99], [5.31, 4.07, 5.2], [9.54, 6.92, 2.14], [5.78, 3.72, 2.38], [4.04, 5.11, 7.43], [2.05, 9.81, 4.02], [8.18, 7.09, 4.52], [9.04, 1.21, 9.56]]}}, "density": {"method": "The volume that VASP's r²SCAN gave after the learned potential's quench.", "known_error": "Against 31 measured amorphous metals it was 3% high on average, and its root-mean-square error in a change was 9%.", "g_per_cm3": 9.93}}